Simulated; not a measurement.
{"formula": "Cs2RbMgBr5", "space_group": "Immm", "property": "refractive index and optical absorption", "method": {"name": "r²SCAN+rVV10 by independent particles, moved to HSE06's gap, without excitons, local fields, phonons or spin–orbit coupling", "program": "dft", "known_error": "In our tests on 54 crystals with direct gaps over 1.2 eV, it missed the refractive index measured below the gap by 3% on average, while Abbe numbers were about a quarter too high, and absorption near the edge was often only half the measured."}, "notes": ["The onsets rest on HSE06's gap, which is too narrow in such halides, and leave out excitons, which lower a real edge and so take back part of that error. In our tests on five, that gap lay from 1.5 eV under the measured edge of absorption to 0.3 above it.", "The remaining notes are on the crystal's structure and ground state.", "The gap of a halide in r²SCAN+rVV10 is typically 25 to 35% too narrow, by our tests."], "structure": {"cell": {"a": 5.221, "b": 7.768, "c": 16.758}, "sites": [["Cs", "4i", 0, 0, 0.2908], ["Rb", "2b", 0, 0.5, 0.5], ["Mg", "2d", 0.5, 0, 0.5], ["Br", "2c", 0.5, 0.5, 0], ["Br", "8l", 0, 0.2516, 0.1131]], "relaxed_in": "r²SCAN+rVV10", "starting_structure": "a calculated one from the Alexandria database"}, "values": {"refractive_index_at_long_wavelengths": 1.69, "electronic_permittivity": 2.85, "refractive_index_at_589_nm": 1.72, "refractive_index_at_589_nm_by_polarisation": {"along a": 1.72, "along b": 1.7, "along c": 1.73}, "birefringence_at_long_wavelengths": 0.02, "birefringence_at_589_nm": 0.022, "abbe_number": 37, "onset_of_direct_absorption_at_1_per_μm_eV": 5.17, "onset_above_band_gap_eV": 0.26, "onset_of_direct_absorption_at_10_per_μm_eV": 6.05, "direct_absorption_at_589_nm_per_μm": 0, "efficiency_of_an_ideal_solar_cell_0.5_μm_thick_by_direct_absorption_percent": 0.0}, "ground_state": {"method": "r²SCAN+rVV10", "program": "dft", "energy_above_hull_meV_per_atom": 51, "magnetic_order": "none"}, "notes_on_the_results": {"notes": ["Every transition is moved up by 0.66 eV, which makes the least direct gap 4.91 eV, as in HSE06. That is also its band gap.", "The transition across r²SCAN+rVV10's least direct gap, at Γ, is forbidden or nearly so: its Kane energy 2|p|²/m is under 0.01 eV. The first transition at that point whose mean Kane energy is 1 eV or more lies 0.12 eV higher.", "Some polarisation reaches 1 per μm at 5.05 eV, and at 5.45 eV all of them do, a spread of 0.40 eV. By axis, it is first reached at 5.45 eV along a, 5.05 eV along b and 5.24 eV along c.", "Up to 12 eV, the mean ε₂, smoothed by 0.1 eV, has a peak of 4.6 at 8.5 eV."]}, "run_times": {"this_property": ["HSE06 single point with band energies (9 atoms, 16 k-points, bands at 3 k-points): 13 s on 16 vCPUs (Intel Xeon).", "r²SCAN+rVV10 single point with independent-particle optics (9 atoms, 48 k-points, 94 bands, k·p interpolation between the k-points): 45 s on 4 vCPUs (Intel Xeon).", "r²SCAN+rVV10 single point with independent-particle optics (9 atoms, 48 k-points, 1 k-point for the optics, 27 empty bands): 35 s on 4 vCPUs (Intel Xeon).", "Together these used 8.8 vCPU-minutes."]}}